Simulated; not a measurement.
{"formula": "Pd3AgB", "space_group": "Pm-3m", "property": "plasma frequency and Fermi velocity", "method": {"name": "r²SCAN", "program": "The DFT code and BoltzTraP2 26.3.1", "known_error": "In our tests on 28 metals, its plasma frequencies missed the measured ones by 13% in the median and were mostly too high, most of all in the magnets Fe and FeSn, at 1.7 and 2.6 times the measured."}, "notes": ["BoltzTraP2 interpolated the bands from 280 irreducible k-points. The sums over the Fermi surface are at 300 K, without spin–orbit coupling. The plasma frequency is Drude's, unscreened. All electrons are taken to have one mean free path λ, which isn't calculated. Correlations that make electrons heavier are left out."], "structure": {"cell": {"a": 4.157}, "sites": [["Pd", "3c", 0, 0.5, 0.5], ["Ag", "1a", 0, 0, 0], ["B", "1b", 0.5, 0.5, 0.5]], "relaxed_in": "r²SCAN", "starting_structure": "a calculated one from the Alexandria database"}, "values": {"plasma_frequency_eV": 2.97, "rms_fermi_velocity_1e5_m_per_s": 7.73, "resistivity_times_mean_free_path_1e-16_ohm_m2": 43.5}, "ground_state": {"method": "r²SCAN", "program": "dft", "energy_above_hull_meV_per_atom": 40, "magnetic_order": "none"}, "notes_on_the_results": {"notes": ["On their own k-mesh, these sums have 0.081 states per eV and atom at the Fermi level."]}, "run_times": {"this_property": ["r²SCAN single point with band energies, 5 runs (5 atoms, 686 k-points): from 7 s (bands at 56 k-points) to 14 s (bands at 320 k-points) on 4 vCPUs (AMD EPYC), summing to 58 s.", "BoltzTraP2, band interpolation and Boltzmann transport, 3 runs (5 atoms, 3 bands): from 4 s (56 irreducible k-points) to 6 s (280 irreducible k-points) on 4 vCPUs (AMD EPYC), summing to 14 s.", "Together these used 4.8 vCPU-minutes."]}}